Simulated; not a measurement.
{"formula": "Sc2Cu2In", "space_group": "P4/mbm", "property": "electric field gradients and quadrupole couplings", "method": {"name": "r²SCAN", "program": "dft", "known_error": "In our tests on 74 crystals, 83 quadrupole couplings of various elements lay typically 10% from the measured ones, and within 25% four times in five, though small ones can be far off."}, "notes": ["The gradients are for atoms at rest. Vzz is the tensor's principal value of largest size. A coupling is the size of eQVzz/h, for the isotope's tabulated quadrupole moment Q (Stone, IAEA, INDC(NDS)-0833, 2021).", "Spin–orbit coupling is left out, which can move the gradients at and beside In. In our tests it moved some heavy elements' by next to nothing, and Bi's in Bi₂Se₃ by over half."], "caution": "Some of these results are doubtful; see the notes after them.", "structure": {"cell": {"a": 7.211, "c": 3.442}, "sites": [["Sc", "4g", 0.1681, 0.6681, 0], ["Cu", "4h", 0.3772, 0.8772, 0.5], ["In", "2b", 0, 0, 0.5]], "relaxed_in": "r²SCAN", "starting_structure": "a calculated one from the Materials Project"}, "values": {"sites": {"Sc": {"Vzz_1e21_V_per_m2": -2.24, "asymmetry": 0.94, "isotope": "45Sc", "quadrupole_coupling_size_MHz": 11.9, "highest_NQR_line_MHz": 2.31}, "Cu": {"Vzz_1e21_V_per_m2": -3.75, "asymmetry": 0.65, "Vzz_axis": "at right angles to c (towards a neighbouring Cu)", "isotope": "63Cu", "quadrupole_coupling_size_MHz": 19.9, "highest_NQR_line_MHz": 10.6}, "In": {"Vzz_1e21_V_per_m2": 11.4, "asymmetry": 0.0, "isotope": "115In", "quadrupole_coupling_size_MHz": 212, "highest_NQR_line_MHz": 35.3}}}, "ground_state": {"method": "r²SCAN", "program": "dft", "energy_above_hull_meV_per_atom": 0, "magnetic_order": "none"}, "notes_on_the_results": {"notes": ["By Löwdin's projections, Cu's d orbitals hold 9.68 electrons, and dxy + dx²−y² − (dxz + dyz)/2 − dz² is 0.00, with z along the axis of Vzz. These counts move charge from anions to cations, so they compare only between sites with like neighbours, and to about 0.03 electron. A positive imbalance makes Vzz more positive, but uneven p orbitals, which aren't counted, often outweigh it.", "At Sc and In, a coarser mesh of k-points may change the gradient by up to a quarter, or by 0.04 × 10²¹ V/m² where it is small.", "Where the asymmetry is near 1, Vzz's sign and axis say little."]}, "run_times": {"this_property": ["r²SCAN single point with electric field gradients, 2 runs (10 atoms): 11 s (1,078 k-points) and 18 s (2,160 k-points) on 16 vCPUs (AMD EPYC).", "r²SCAN single point (10 atoms, 504 k-points): 25 s on 4 vCPUs (AMD EPYC).", "Together these used 9.4 vCPU-minutes."]}}